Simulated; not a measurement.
{"formula": "CoGa4", "space_group": "R-3m", "property": "orbital make-up of the electronic states", "method": {"name": "r²SCAN, with Löwdin's projections of the states", "program": "our DFT code", "known_error": "In our tests on 61 crystals, our DFT code and VASP agreed within 0.05 eV on a centre and 1 point on a share nine times in ten, but another choice of orbitals often changes a share by 10 to 60% of itself, and typically moves a centre by 0.1 eV, or by 0.3 for an early metal's d and 0.7 for a metal's p."}, "notes": ["Our DFT code projects the states on free atoms' orbitals, made orthogonal by Löwdin's method, and our own script averages over energy, so counts and shares are approximate.", "A shell's centre is the mean energy of the middle 80% of its filled states, over all its element's atoms, and its marks are the means around their 10% and 90% points. Its count includes its share of the bonds, so a formally empty shell has one too.", "Energies are from the Fermi level, and states are counted down to −12 eV, or −17 for Ga 4s and Ga 4p. A shell may have gaps between its marks, so its centre is a mean and needn't be a level. Weight in a distant band can pull a mark far out, and the centre too.", "Densities of states are of both spins, and are converged to about 5%, except beside narrow peaks and in dips. Those at the Fermi level are averaged over about 0.1 eV, so beside a steep edge they take in its tail.", "The rest of the states lies in shells that aren't named, such as most elements' outer s, or in no orbital, as between the atoms. Most metals' empty p shells aren't projected on, so their neighbours' counts and shares take in part of that weight.", "The remaining notes are on the crystal's structure and ground state.", "r²SCAN puts the magnetic metals Cr, Fe and Co too low in energy beside many of their compounds, so one that has been made can seem unstable, most of all where that element is among its competing phases."], "structure": {"cell": {"a": 3.916, "c": 18.695}, "sites": [["Co", "3a", 0, 0, 0], ["Ga", "6c", 0, 0, 0.1285], ["Ga", "6c", 0, 0, 0.3743]], "relaxed_in": "r²SCAN", "starting_structure": "a calculated one from the Alexandria database"}, "values": {"filled_shells": {"Co 3d": {"electrons_per_atom": 8.0, "centre_eV": -1.66, "lower_mark_eV": -3.4, "upper_mark_eV": -0.6}, "Ga 4s": {"electrons_per_atom": 1.1, "centre_eV": -6.22, "lower_mark_eV": -9.7, "upper_mark_eV": -2.4}, "Ga 4p": {"electrons_per_atom": 2.0, "centre_eV": -3.57, "lower_mark_eV": -8.5, "upper_mark_eV": -0.7}}, "states_at_the_fermi_level_per_eV_per_atom": 0.34, "mean_states_per_eV_per_atom_in_ranges_from_the_fermi_level": {"−1.5 to 0 eV": 0.83, "−0.3 to 0 eV": 0.38, "0 to 0.3 eV": 0.31, "0 to 1.5 eV": 0.38}, "shares_at_the_fermi_level_percent": {"Ga 4p": 49, "Co 3d": 38, "Ga 4s": 9, "the rest": 3}, "states_at_the_fermi_level_per_eV_per_atom_of_its_element": {"Co 3d": 0.64, "Ga 4s": 0.04, "Ga 4p": 0.21}}, "ground_state": {"method": "r²SCAN", "program": "our DFT code", "energy_above_hull_meV_per_atom": 82, "magnetic_order": "none"}, "notes_on_the_results": {"notes": ["Within 1.5 eV of the Fermi level the density of states, per eV and atom and averaged over about 0.1 eV, is highest (1.29) at the lower end of that range. Within 1.5 eV of the Fermi level it is lowest (0.27) at +0.50 eV.", "The remaining notes are on the crystal's structure and ground state.", "Another structure of this formula, one built by analogy with a form of MnGa₄, in space group Im-3m, lies 13 meV per atom below the crystal."]}, "run_times": {"this_property": ["Our DFT code, r²SCAN single point with density of states (5 atoms, 11×11×11 k-mesh, 20×20×20 k-mesh for the density of states): 16 s on 16 vCPUs (AMD EPYC)."]}}